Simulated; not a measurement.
{"series": "Se on O in ZnO", "what_changes": "the dopant's concentration, and with it the shape of its ordered array", "about": "These values are gathered from the members' own records, and the series may have further members that aren't given here. A pair of members is compared in the methods that have both. The methods disagree on it if two put it in opposite orders, each by more than any stated margin, and it's otherwise too close to tell if one is within that margin. Signs are counted likewise. A percentage is null where the mean size is within the margin. Agreement between methods doesn't show that they're right.", "quantities": [{"quantity": "free electrons for each dopant, with holes negative", "methods_and_checks": ["Plane-wave PAW calculations in VASP 6.6.1 (our patched build) of ordered supercells with the undoped lattice, on r²SCAN's structures (with rVV10 in a layered host), with no spin–orbit coupling. Our own script unfolds their bands onto the host's."], "members": [{"member": "1.39% of the O sites (5.9×10²⁰ cm⁻³)", "note": "In r²SCAN and LAK other states lie between the host's edges, so the cell's own gap is narrower.", "r²SCAN": 0.0, "TASK": 0.0, "LAK": 0.0}, {"member": "2.78% of the O sites (1.2×10²¹ cm⁻³)", "note": "In HSE06 and r²SCAN a band edge isn't well defined.", "HSE06": 0.0, "r²SCAN": 0.0, "TASK": 0.0, "LAK": 0.0}, {"member": "6.25% of the O sites (2.6×10²¹ cm⁻³)", "note": "In HSE06, r²SCAN, TASK and LAK a band edge isn't well defined.", "HSE06": 0.0, "r²SCAN": 0.0, "TASK": 0.0, "LAK": 0.0}], "agreement": {"margin": 0.15, "all methods": {"on_each_member's_sign": {"agree": 0, "disagree": 0, "too_close_to_tell": 3}, "on_each_pair's_order": {"agree": 0, "disagree": 0, "too_close_to_tell": 3}}, "TASK against r²SCAN": {"on_each_member's_sign": {"agree": 0, "disagree": 0, "too_close_to_tell": 3}, "on_each_pair's_order": {"agree": 0, "disagree": 0, "too_close_to_tell": 3}, "mean_difference": 0.0, "mean_absolute_difference_as_percent_of_the_mean_size": null, "mean_absolute_difference_in_changes_between_members_as_percent_of_their_mean_size": null}, "LAK against r²SCAN": {"on_each_member's_sign": {"agree": 0, "disagree": 0, "too_close_to_tell": 3}, "on_each_pair's_order": {"agree": 0, "disagree": 0, "too_close_to_tell": 3}, "mean_difference": 0.0, "mean_absolute_difference_as_percent_of_the_mean_size": null, "mean_absolute_difference_in_changes_between_members_as_percent_of_their_mean_size": null}, "HSE06 against r²SCAN": {"on_each_member's_sign": {"agree": 0, "disagree": 0, "too_close_to_tell": 2}, "on_each_pair's_order": {"agree": 0, "disagree": 0, "too_close_to_tell": 1}, "mean_difference": 0.0, "mean_absolute_difference_as_percent_of_the_mean_size": null, "mean_absolute_difference_in_changes_between_members_as_percent_of_their_mean_size": null}}}, {"quantity": "the gap between the cell's own filled and empty bands, at the undoped lattice, in eV", "methods_and_checks": ["Plane-wave PAW calculations in VASP 6.6.1 (our patched build) of ordered supercells with the undoped lattice, on r²SCAN's structures (with rVV10 in a layered host), with no spin–orbit coupling. Our own script unfolds their bands onto the host's. It's over the k-points that were run, and counts the dopant's own bands. It's negative where they overlap, and isn't given where the carriers are clearly free or a band is partly filled."], "members": [{"member": "1.39% of the O sites (5.9×10²⁰ cm⁻³)", "note": "In r²SCAN and LAK other states lie between the host's edges, so the cell's own gap is narrower.", "r²SCAN": 1.185, "TASK": 2.024, "LAK": 1.428}, {"member": "2.78% of the O sites (1.2×10²¹ cm⁻³)", "note": "In HSE06 and r²SCAN a band edge isn't well defined.", "HSE06": 2.143, "r²SCAN": 1.089, "TASK": 1.935, "LAK": 1.346}, {"member": "6.25% of the O sites (2.6×10²¹ cm⁻³)", "note": "In HSE06, r²SCAN, TASK and LAK a band edge isn't well defined.", "HSE06": 1.705, "r²SCAN": 0.749, "TASK": 1.575, "LAK": 1.022}], "agreement": {"margin": 0.01, "all methods": {"on_each_member's_sign": {"agree": 3, "disagree": 0}, "on_each_pair's_order": {"agree": 3, "disagree": 0}}, "TASK against r²SCAN": {"on_each_member's_sign": {"agree": 3, "disagree": 0}, "on_each_pair's_order": {"agree": 3, "disagree": 0}, "mean_difference": 0.837, "mean_absolute_difference_as_percent_of_the_mean_size": 83.1, "mean_absolute_difference_in_changes_between_members_as_percent_of_their_mean_size": 4.6}, "LAK against r²SCAN": {"on_each_member's_sign": {"agree": 3, "disagree": 0}, "on_each_pair's_order": {"agree": 3, "disagree": 0}, "mean_difference": 0.258, "mean_absolute_difference_as_percent_of_the_mean_size": 25.6, "mean_absolute_difference_in_changes_between_members_as_percent_of_their_mean_size": 6.9}, "HSE06 against r²SCAN": {"on_each_member's_sign": {"agree": 2, "disagree": 0}, "on_each_pair's_order": {"agree": 1, "disagree": 0}, "mean_difference": 1.0, "mean_absolute_difference_as_percent_of_the_mean_size": 109.4, "mean_absolute_difference_in_changes_between_members_as_percent_of_their_mean_size": 28.8}}}, {"quantity": "the change in the gap between the host's band edges, at the undoped lattice, in eV", "methods_and_checks": ["Plane-wave PAW calculations in VASP 6.6.1 (our patched build) of ordered supercells with the undoped lattice, on r²SCAN's structures (with rVV10 in a layered host), with no spin–orbit coupling. Our own script unfolds their bands onto the host's. None of these functionals has the carriers' dynamical screening, which narrows a real doped crystal's gap, and only the hybrid has part of their exchange. The gap's narrowing by carriers missed our check: for Si in β-Ga₂O₃ and Zn in GaAs, HSE06 gave only about 12% of that inferred from measurements, and the meta-GGAs about 5%. For 11 isovalent dopants in tetrahedral hosts and In₂O₃, HSE06's change of gap, with the lattice free, always had the measured sign, and a median error of 0.02 eV, or 18% (15 to 34% in the meta-GGAs). It missed our check on the differences between one host's dopants. The array's shape matters. For 147 dopants in two shapes of cell, scaled to one concentration, r²SCAN's change of gap differed by a median of 0.012 eV (28% of it), and for one in ten by over 0.04 eV, or more than its own size. The edges are the host's own, at Γ and at Γ, and each is the mean of any states that the dopant splits, at one k-point of the cell. Its own states, a split-off one or another valley may lie further into the gap."], "members": [{"member": "1.39% of the O sites (5.9×10²⁰ cm⁻³)", "note": "In r²SCAN and LAK other states lie between the host's edges, so the cell's own gap is narrower.", "r²SCAN": 0.01, "TASK": 0.006, "LAK": 0.017}, {"member": "2.78% of the O sites (1.2×10²¹ cm⁻³)", "note": "In HSE06 and r²SCAN a band edge isn't well defined.", "TASK": -0.134, "LAK": -0.119}, {"member": "6.25% of the O sites (2.6×10²¹ cm⁻³)", "note": "In HSE06, r²SCAN, TASK and LAK a band edge isn't well defined."}], "agreement": {"margin": 0.01, "all methods": {"on_each_member's_sign": {"agree": 1, "disagree": 0, "too_close_to_tell": 1}, "on_each_pair's_order": {"agree": 1, "disagree": 0}}, "LAK against TASK": {"on_each_member's_sign": {"agree": 1, "disagree": 0, "too_close_to_tell": 1}, "on_each_pair's_order": {"agree": 1, "disagree": 0}, "mean_difference": 0.013, "mean_absolute_difference_as_percent_of_the_mean_size": 18.6, "mean_absolute_difference_in_changes_between_members_as_percent_of_their_mean_size": 2.9}}}, {"quantity": "the change in the gap once the lattice is free, in eV", "methods_and_checks": ["Plane-wave PAW calculations in VASP 6.6.1 (our patched build) of ordered supercells with the undoped lattice, on r²SCAN's structures (with rVV10 in a layered host), with no spin–orbit coupling. Our own script unfolds their bands onto the host's. None of these functionals has the carriers' dynamical screening, which narrows a real doped crystal's gap, and only the hybrid has part of their exchange. The gap's narrowing by carriers missed our check: for Si in β-Ga₂O₃ and Zn in GaAs, HSE06 gave only about 12% of that inferred from measurements, and the meta-GGAs about 5%. For 11 isovalent dopants in tetrahedral hosts and In₂O₃, HSE06's change of gap, with the lattice free, always had the measured sign, and a median error of 0.02 eV, or 18% (15 to 34% in the meta-GGAs). It missed our check on the differences between one host's dopants. The array's shape matters. For 147 dopants in two shapes of cell, scaled to one concentration, r²SCAN's change of gap differed by a median of 0.012 eV (28% of it), and for one in ten by over 0.04 eV, or more than its own size. The edges are the host's own, at Γ and at Γ, and each is the mean of any states that the dopant splits, at one k-point of the cell. Its own states, a split-off one or another valley may lie further into the gap. To that is added the undoped host's change of gap, in r²SCAN, under the strain that would free the doped cell."], "members": [{"member": "1.39% of the O sites (5.9×10²⁰ cm⁻³)", "note": "In r²SCAN and LAK other states lie between the host's edges, so the cell's own gap is narrower.", "r²SCAN": -0.004, "TASK": -0.008, "LAK": 0.003}, {"member": "2.78% of the O sites (1.2×10²¹ cm⁻³)", "note": "In HSE06 and r²SCAN a band edge isn't well defined.", "TASK": -0.162, "LAK": -0.147}, {"member": "6.25% of the O sites (2.6×10²¹ cm⁻³)", "note": "In HSE06, r²SCAN, TASK and LAK a band edge isn't well defined."}], "agreement": {"margin": 0.01, "all methods": {"on_each_member's_sign": {"agree": 1, "disagree": 0, "too_close_to_tell": 1}, "on_each_pair's_order": {"agree": 1, "disagree": 0}}, "LAK against TASK": {"on_each_member's_sign": {"agree": 1, "disagree": 0, "too_close_to_tell": 1}, "on_each_pair's_order": {"agree": 1, "disagree": 0}, "mean_difference": 0.013, "mean_absolute_difference_as_percent_of_the_mean_size": 15.3, "mean_absolute_difference_in_changes_between_members_as_percent_of_their_mean_size": 2.6}}}, {"quantity": "the lattice's mean linear strain over the dopants' density, in Å³", "methods_and_checks": ["r²SCAN in VASP 6.6.1 (our patched build): the stress of an ordered supercell, relaxed at the undoped lattice, over the host's stiffness. Against measured lattices, for 17 dopants in Si, Ge, diamond, GaAs, GaSb and two oxides, the median error in the strain over the dopants' density was 0.25 Å³, or 9%, with every sign right, which passed our check. In those oxides, Nb's in SrTiO₃ was 1% too large, and Sn's in In₂O₃ 37% too small. It has no layered host."], "members": [{"member": "1.39% of the O sites (5.9×10²⁰ cm⁻³)", "note": "In r²SCAN and LAK other states lie between the host's edges, so the cell's own gap is narrower.", "r²SCAN": 5.03}, {"member": "2.78% of the O sites (1.2×10²¹ cm⁻³)", "note": "In HSE06 and r²SCAN a band edge isn't well defined.", "r²SCAN": 5.18}, {"member": "6.25% of the O sites (2.6×10²¹ cm⁻³)", "note": "In HSE06, r²SCAN, TASK and LAK a band edge isn't well defined.", "r²SCAN": 5.38}]}]}